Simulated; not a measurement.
{"formula": "HgZrTeO6", "space_group": "P-31c", "property": "refractive index and optical absorption", "method": {"name": "r²SCAN by independent particles, moved to HSE06's gap, without excitons, local fields, phonons or spin–orbit coupling", "program": "dft", "known_error": "In our tests on 54 crystals with direct gaps over 1.2 eV, it missed the refractive index measured below the gap by 3% on average, while Abbe numbers were about a quarter too high, and absorption near the edge was often only half the measured."}, "notes": ["If p, d or f levels of Hg and Te form a band edge, spin–orbit coupling mixes them, which can brighten a weak or forbidden transition, though not one that parity forbids, and can shrink the spread between polarisations.", "The onsets share the error of HSE06's gap. In our tests on 150 semiconductors to which it gave 1 to 4 eV, HSE06 missed the measured gap by 0.3 eV on average, and was up to about 1 eV too narrow in ionic ones.", "The remaining notes are on the crystal's structure and ground state.", "The gap in r²SCAN is typically 20 to 30% too narrow, by our tests."], "caution": "Some of these results are doubtful; see the notes after them.", "values": {"refractive_index_at_long_wavelengths": 2.06, "electronic_permittivity": 4.24, "refractive_index_at_589_nm": 2.12, "refractive_index_at_589_nm_by_polarisation": {"across c": 2.15, "along c": 2.06}, "birefringence_at_long_wavelengths": 0.094, "birefringence_at_589_nm": 0.094, "abbe_number": 23, "onset_of_direct_absorption_at_1_per_μm_eV": 3.65, "onset_above_band_gap_eV": 0.76, "onset_of_direct_absorption_at_10_per_μm_eV": 4.37, "direct_absorption_at_589_nm_per_μm": 0, "efficiency_of_an_ideal_solar_cell_0.5_μm_thick_by_direct_absorption_percent": 0.6}, "structure": {"cell": {"a": 5.421, "c": 9.58}, "sites": [["Hg", "2b", 0, 0, 0], ["Zr", "2c", "1/3", "2/3", 0.25], ["Te", "2d", "2/3", "1/3", 0.25], ["O", "12i", 0.0241, 0.3825, 0.639]], "relaxed_in": "r²SCAN", "starting_structure": "a calculated one from the Alexandria database"}, "ground_state": {"method": "r²SCAN", "program": "dft", "energy_above_hull_meV_per_atom": 67, "magnetic_order": "none"}, "notes_on_the_results": {"notes": ["Every transition is moved up by 1.00 eV, which makes the least direct gap 3.11 eV, as in HSE06. The band gap in HSE06 is 2.89 eV, and without phonons nothing is absorbed between the two.", "The transition across r²SCAN's least direct gap, at Γ, is forbidden or nearly so: its Kane energy 2|p|²/m is under 0.01 eV. The first transition at that point whose mean Kane energy is 1 eV or more lies 0.96 eV higher.", "Direct absorption that is under 1 per μm, but can still matter in a thick piece, begins at the least direct gap of 3.11 eV.", "Some polarisation reaches 1 per μm at 3.59 eV, and at 3.91 eV all of them do, a spread of 0.32 eV. By axis, it is first reached at 3.91 eV across c and 3.59 eV along c.", "Up to 10 eV, the mean ε₂, smoothed by 0.1 eV, has a peak of 4.1 at 6.3 eV.", "Sunlight (AM1.5G) offers 2.5 mA/cm² above the band gap of 2.89 eV, of which a film 500 nm thick on a mirror, with no reflection at its front, absorbs 0.3 by direct transitions. With only the radiative loss of a perfect absorber with that gap, a film's efficiency would be 0.6%.", "Spin–orbit coupling, which is left out, narrows the least direct gap by 0.07 eV, and may move the onsets by as much."]}, "run_times": {"this_property": ["HSE06 single point with band energies (18 atoms, 48 k-points, bands at 2 k-points): 25 s on 16 vCPUs (Intel Xeon).", "r²SCAN single point with independent-particle optics (18 atoms, 75 k-points, 148 bands, k·p interpolation between the k-points): 62 s on 4 vCPUs (Intel Xeon).", "r²SCAN single point with independent-particle optics (18 atoms, 75 k-points, 1 k-point for the optics, 36 empty bands): 17 s on 4 vCPUs (Intel Xeon).", "Together these used 12 vCPU-minutes."]}}